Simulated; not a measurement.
{"formula": "SbPS4", "space_group": "P-1", "property": "orbital make-up of the electronic states", "method": {"name": "r²SCAN+rVV10, with Löwdin's projections of the states", "program": "our DFT code", "known_error": "In our tests on 61 crystals, our DFT code and VASP agreed within 0.05 eV on a centre and 1 point on a share nine times in ten, but another choice of orbitals often changes a share by 10 to 60% of itself, and typically moves a centre by 0.1 eV, or by 0.3 for an early metal's d and 0.7 for a metal's p."}, "notes": ["Our DFT code projects the states on free atoms' orbitals, made orthogonal by Löwdin's method, and our own script averages over energy, so counts and shares are approximate.", "A shell's centre is the mean energy of the middle 80% of its filled states, over all its element's atoms, and its marks are the means around their 10% and 90% points. Its count includes its share of the bonds, so a formally empty shell has one too.", "Energies are from the valence-band top, and states are counted down to −17 eV. A shell may have gaps between its marks, so its centre is a mean and needn't be a level. Weight in a distant band can pull a mark far out, and the centre too.", "The shares of the highest filled and the lowest empty state are means over any states that are degenerate with them. Those within 0.3 eV can differ, since a flatter band nearby can outweigh that state.", "The rest of the states lies in shells that aren't named, such as most elements' outer s, or in no orbital, as between the atoms.", "These states are calculated without spin–orbit coupling, which would split Sb 5p.", "The remaining notes are on the crystal's structure and ground state.", "The gap in r²SCAN+rVV10 is typically 20 to 30% too narrow, by our tests."], "values": {"filled_shells": {"Sb 5s": {"electrons_per_atom": 1.9, "centre_eV": -7.83, "lower_mark_eV": -12.4, "upper_mark_eV": -0.9}, "Sb 5p": {"electrons_per_atom": 2.3, "centre_eV": null, "lower_mark_eV": null, "upper_mark_eV": -1.6}, "P 3p": {"electrons_per_atom": 2.8, "centre_eV": null, "lower_mark_eV": null, "upper_mark_eV": -4.1}, "S 3p": {"electrons_per_atom": 4.5, "centre_eV": -2.6, "lower_mark_eV": -6.5, "upper_mark_eV": -0.6}}, "shares_within_0.3_eV_of_the_valence_band_top_percent": {"S 3p": 81, "Sb 5s": 11, "Sb 5p": 5, "the rest": 2}, "shares_within_0.3_eV_of_the_conduction_band_bottom_percent": {"Sb 5p": 37, "S 3p": 35, "P 3p": 8, "Sb 5s": 1, "the rest": 20}, "shares_of_the_highest_filled_state_percent": {"S 3p": 80, "Sb 5s": 11, "Sb 5p": 6, "the rest": 2}, "shares_of_the_lowest_empty_state_percent": {"Sb 5p": 43, "S 3p": 30, "P 3p": 9, "Sb 5s": 1, "the rest": 17}}, "structure": {"cell": {"a": 6.322, "b": 13.014, "c": 22.477, "alpha": 89.91, "beta": 90.07, "gamma": 93.39}, "sites": [["Sb", "2i", 0.085, 0.4965, 0.3203], ["Sb", "2i", 0.1194, 0.773, 0.0878], ["Sb", "2i", 0.1436, 0.9837, 0.342], ["Sb", "2i", 0.3522, 0.9945, 0.8212], ["Sb", "2i", 0.385, 0.2706, 0.5869], ["Sb", "2i", 0.4142, 0.4834, 0.8418], ["P", "2i", 0.066, 0.4323, 0.1751], ["P", "2i", 0.114, 0.7965, 0.4467], ["P", "2i", 0.1411, 0.023, 0.1287], ["P", "2i", 0.3572, 0.9337, 0.6752], ["P", "2i", 0.3999, 0.2946, 0.9451], ["P", "2i", 0.4267, 0.5197, 0.6295], ["S", "2i", 0.0066, 0.5787, 0.1997], ["S", "2i", 0.0317, 0.76, 0.3612], ["S", "2i", 0.0502, 0.9126, 0.1895], ["S", "2i", 0.1194, 0.9032, 0.8997], ["S", "2i", 0.1548, 0.1983, 0.5022], ["S", "2i", 0.1578, 0.9253, 0.6037], ["S", "2i", 0.189, 0.1911, 0.9845], ["S", "2i", 0.2133, 0.6468, 0.8476], ["S", "2i", 0.2424, 0.6308, 0.6615], ["S", "2i", 0.1953, 0.8671, 0.7469], ["S", "2i", 0.2645, 0.4458, 0.5601], ["S", "2i", 0.2671, 0.4364, 0.943], ["S", "2i", 0.211, 0.3665, 0.2474], ["S", "2i", 0.282, 0.938, 0.4431], ["S", "2i", 0.2838, 0.9471, 0.0599], ["S", "2i", 0.2626, 0.424, 0.1036], ["S", "2i", 0.301, 0.6949, 0.4873], ["S", "2i", 0.2962, 0.4068, 0.3998], ["S", "2i", 0.3539, 0.1345, 0.1595], ["S", "2i", 0.3331, 0.7017, 0.0025], ["S", "2i", 0.3852, 0.1469, 0.348], ["S", "2i", 0.4526, 0.0795, 0.7004], ["S", "2i", 0.4726, 0.2599, 0.8594], ["S", "2i", 0.4906, 0.409, 0.6901]], "relaxed_in": "r²SCAN+rVV10", "starting_structure": "a measured one from the Crystallography Open Database"}, "ground_state": {"method": "r²SCAN+rVV10", "program": "our DFT code", "energy_above_hull_meV_per_atom": 0, "magnetic_order": "none"}, "notes_on_the_results": {"notes": ["Part of Sb 5p lies far down, among the s bands, which pull its lower mark down to −11.6 eV, and can pull its centre too, which comes out at −4.17 eV, so neither is given as a value.", "Part of P 3p lies far down, among the s bands, which pull its lower mark down to −13.4 eV, and can pull its centre too, which comes out at −7.89 eV, so neither is given as a value."]}, "run_times": {"this_property": ["Our DFT code, r²SCAN+rVV10 single point with density of states (72 atoms, 36 k-points, 135-point k-mesh for the density of states): 15 min on 16 vCPUs (AMD EPYC)."]}}